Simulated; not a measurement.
{"formula": "In2GaVO6", "space_group": "R3", "property": "magnetocrystalline anisotropy and orbital moments", "method": {"name": "r²SCAN with spin–orbit coupling, in the projected form, by second variation", "program": "dft", "known_error": "Our tests hardly cover such a crystal, and so don't give its error. r²SCAN has no unique form for spins that can tilt. On 60 random magnets with small cells, in the DFT code but with older PAW data and coarser k-meshes, the spin–orbit part in its multicollinear form, which we trust less, differed from the projected form's by a median of 21%, and had the other sign for 6. In the projected form, second variation came within 10% of self-consistent runs for 56 of the 58 of those that had both."}, "notes": ["These values belong to the calculated collinear order, which may well not be the real one, and another order would have others.", "Spin–orbit coupling is added to the collinear state by second variation. In r²SCAN the spin moments within atomic spheres are V ±1.52 μB. This calculation leaves out the U, so its moments and gap differ from the ground state's. Without spin–orbit coupling, and on a rough k-mesh, the gap is about 0.7 eV.", "The anisotropy is for 0 K, and includes the dipolar energy. We haven't tested the orbital moments against measurements.", "The remaining notes are on the crystal's structure and ground state.", "In our tests on oxides, the gap in r²SCAN with a U missed measured ones by 0.5 eV on average, and was about as often too wide as too narrow.", "r²SCAN+U can choose the wrong magnetic order, or give one to a crystal that really has none."], "caution": "Some of these results are doubtful; see the notes after them.", "structure": {"cell": {"a": 5.274, "c": 13.899}, "sites": [["In", "3a", 0, 0, 0], ["In", "3a", 0, 0, 0.4988], ["Ga", "3a", 0, 0, 0.2159], ["V", "3a", 0, 0, 0.7142], ["O", "9b", 0.0523, 0.7046, 0.2823], ["O", "9b", 0.0551, 0.3538, 0.7838]], "relaxed_in": "r²SCAN+U (U = 1 eV on V)", "starting_structure": "a calculated one from the Alexandria database"}, "values": {"anisotropy_constant_MJ_per_m3": -0.15, "anisotropy_energy_meV_per_magnetic_atom": -0.1, "easy_plane_at_right_angles_to": "[0.10 0.05 1]", "direction_is_clear_of_the_known_error": null, "orbital_moments_μB": {"spins along [0.10 0.05 1]": {"V": -0.025}, "spins along [0.01 1 0]": {"V": -0.035}}}, "ground_state": {"method": "r²SCAN+U", "program": "dft", "energy_above_hull_meV_per_atom": 51, "magnetic_order": "antiferromagnetic"}, "notes_on_the_results": {"notes": ["In the calculated order, spins are opposed in 2/3 of the V–V pairs at 5.27 Å and in 1/3 at 5.54 Å. The real crystal's pattern can be another.", "These values may be far off, even in sign, since it is an insulator whose V has 2 of one spin's d orbitals, and none of the other's, over 80% full.", "The spins come out lying in the plane at right angles to [0.10 0.05 1]. Along [0.10 0.05 1] they cost 0.102 meV per magnetic atom more, so K = −0.146 MJ/m³. In our tests on insulators semilocal functionals have missed by as much as this K, so which direction is easiest is in some doubt. The order has less symmetry than the crystal, and this is for the domain whose spins are reversed by the shortest step along [110] and kept by that along b.", "In meV per magnetic atom, the energy along [0.01 1 0] less that along [0.10 0.05 1] is made of −0.099 from spin–orbit coupling in second variation and −0.002 from the dipolar fields between the atoms (without a sample's shape). Half the change in each element's spin–orbit energy is In +0.007, Ga +0.001, V −0.102, O −0.005. That splits what two elements cause together equally between them, and would add up to the first part if second order were exact.", "Orbital moments are means over a site's atoms, projected on orthogonalised (Löwdin) atomic orbitals, in second variation, and positive where parallel to the atom's spin.", "The dipolar part is summed over the spin density of the run without spin–orbit coupling. It leaves out each atom's field on itself, taking an atom to be all the points that lie nearest to it. With touching spheres as the atoms, it would be −0.005 meV per magnetic atom, in place of −0.002.", "In its projected form, r²SCAN sees the spin density only along the direction that is being tested, so a tilt of the spins away from that direction has no exchange field.", "The finest k-mesh has 600 points, with a smearing of 0.05 eV. The directions are compared by their free energies at that smearing. The PAW data and the cutoff, of 594 eV, are the defaults of the DFT code."]}, "run_times": {"this_property": ["r²SCAN single point, 2 runs (20 atoms, spin-polarised): 52 s (60 k-points) and 52 s (75 k-points) on 8 vCPUs (Intel Xeon).", "NumPy and SciPy, dipolar sum over the spin density: 10 s on 8 vCPUs (Intel Xeon).", "r²SCAN single point with force-theorem magnetic anisotropy, continued from the converged state (20 atoms, 75 k-points, 600-point k-mesh for the non-self-consistent bands, spin-polarised): 9.6 min on 8 vCPUs (Intel Xeon).", "Together these used 92 vCPU-minutes."]}}